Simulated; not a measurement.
{"formula": "CsCd4P3", "space_group": "P4/mmm", "property": "spin–orbit splittings at the band edges", "method": {"name": "r²SCAN with spin–orbit coupling", "program": "dft", "known_error": "In our tests on 11 semiconductors with no atom heavier than tellurium, r²SCAN's split-off energies were typically 5% under the measured ones (in Carrier and Wei, arXiv:cond-mat/0403409), while its gaps are usually too narrow, and its spin splittings have had only one test against measurement (Sakano et al., arXiv:1205.3005)."}, "notes": ["The bands, and so the gap, were made self-consistent with spin–orbit coupling, with no atom moved.", "The crystal has an inversion, which with time reversal keeps every level twofold, so no band's spins are split."], "caution": "The crystal's structure or ground state is in some doubt; see the notes after the results.", "structure": {"cell": {"a": 4.41, "c": 10.55}, "sites": [["Cs", "1a", 0, 0, 0], ["Cd", "4i", 0, 0.5, 0.3379], ["P", "1b", 0, 0, 0.5], ["P", "2h", 0.5, 0.5, 0.205]], "relaxed_in": "r²SCAN+rVV10", "starting_structure": "a calculated one, made by putting other elements into a structure from the Materials Project or the Crystallography Open Database and relaxing it with the learned potential PET-OMat"}, "values": {"r²SCAN_gap_without_the_coupling_eV": 0.81, "r²SCAN_gap_with_the_coupling_eV": 0.8, "valence_top_at": "Γ", "conduction_bottom_at": "Γ", "valence_spin_splitting_meV": 0, "valence_spin_splitting_coefficient_α_eV_Å": 0, "conduction_spin_splitting_meV": 0, "conduction_spin_splitting_coefficient_α_eV_Å": 0}, "ground_state": {"method": "r²SCAN+rVV10", "program": "dft", "energy_above_hull_meV_per_atom": 4, "magnetic_order": "none"}, "notes_on_the_results": {"notes": ["Without the coupling, the valence edge at Γ has three levels within 136 meV. With it, the second pair of levels there lies 124 meV lower than the first, and the third 157 meV lower. The closest fit to one threefold level has a split-off energy of 44 meV. That doesn't count as a value, since unrelated levels can fit so small an energy by chance.", "Without the coupling, the conduction edge isn't a threefold level that lies clear of the other bands, so it gets no split-off energy.", "The remaining notes are on the crystal's structure and ground state.", "At its size, the gap in r²SCAN+rVV10 is typically 20 to 40% too narrow, by our tests, and can be under half the real one."]}, "run_times": {"this_property": ["r²SCAN single point, 2 runs (8 atoms): 8 s (75 k-points) and 17 s (196 k-points) on 4 vCPUs (Intel Xeon).", "r²SCAN single point with band energies, 2 runs (8 atoms, 100 k-points): 6 s (bands at 4 k-points) and 9 s (bands at 72 k-points) on 4 vCPUs.", "r²SCAN+SOC single point with band energies (8 atoms, 72 k-points, with a search for the band edges over many further k-points): 12 s on 16 vCPUs (Intel Xeon).", "Together these used 5.9 vCPU-minutes."]}}